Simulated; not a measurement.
{"formula": "In2AsP", "space_group": "P-4m2", "property": "point defect", "of": {"defect": "Mg on In's site"}, "method": {"name": "r²SCAN+rVV10 supercell at one k-point, searched from several starting structures in PBEsol, corrected for its size, and set against HSE06's band edges", "program": "VASP 6.6.1, with our DFT code for the band edges and the permittivity, and pydefect 0.10.1 for the correction", "known_error": "Twenty-four acceptors' levels were 0.26 eV from measured ones on average, and mostly too deep; formation energies were 0.5 eV off for Schottky and Frenkel pairs, nearly all in halides, and a like calculation of neutral oxygen vacancies was 0.8 eV off."}, "notes": ["Charges from +1 to −1 were calculated, in a supercell of 48 atoms whose images lie 11.2 Å apart. There, at one mean-value k-point, away from Γ, VASP relaxed eight defect structures with PBEsol, and then, with r²SCAN+rVV10, the best at each charge that the defect held. A relaxation stops, often at its first step in the second functional, once it is predicted to gain under 4 meV more in the first or 8 meV in the second, and that gain is counted. One that runs out of steps may have up to 50 meV left. The size correction (after Kumagai and Oba) uses a static permittivity of 13.9 to 14.0 by axis.", "Only the nearest neighbours are listed, so longer bonds may be left out."], "caution": "Some of these results are doubtful; see the notes after them.", "values": {"host_band_gap_eV": 0.88, "stable_charges": [0, -1], "transition_levels": [{"charges": "0/-1", "above_valence_band_eV": 0.02, "below_conduction_band_eV": 0.86, "kind": "shallow acceptor"}], "formation_energy_with_fermi_level_at_valence_band_top_eV": {"0": 1.01, "-1": 1.04}, "formation_energy_with_fermi_level_in_mid_gap_eV": 0.6, "growth_for_these_energies": {"favours_the_defect": "most", "chemical_potentials_from_elements_at_0_K_eV": {"Mg": -1.23, "In": -0.51}, "in_equilibrium_with": ["solid InAs from the Materials Project", "solid Mg₃P₂ from the Materials Project", "solid MgP₄ from the Materials Project"]}}, "structure": {"cell": {"a": 4.231, "c": 5.98}, "sites": [["In", "2g", 0, 0.5, 0.2578], ["As", "1a", 0, 0, 0], ["P", "1c", 0.5, 0.5, 0.5]], "relaxed_in": "r²SCAN+rVV10", "starting_structure": "a calculated one from the Materials Project"}, "ground_state": {"method": "r²SCAN+rVV10", "program": "our DFT code", "energy_above_hull_meV_per_atom": 5, "magnetic_order": "none"}, "notes_on_the_results": {"notes": ["Aligned by the mean electrostatic potential, HSE06's valence-band top lies 0.18 eV below r²SCAN+rVV10's, and its conduction-band bottom 0.14 eV above r²SCAN+rVV10's, whose gap is 0.56 eV with the supercell's settings. Unless it is said below, a deep level stays put while those edges move, so its depth changes by that edge's shift.", "The level (0/−1) is shallow: no deeper state of its hole was found by a search that began in PBEsol, and a hydrogen-like model with a calculated band mass of 0.32 free-electron masses binds it by roughly 0.023 eV.", "At a charge of −1, it has 2 P at 2.50 Å and 2 As at 2.56 Å, where In had 2 P at 2.56 Å and 2 As at 2.62 Å.", "These energies put the crystal 5 meV per atom above its competing phases of other formulas, which is within the functional's error, so it is taken as level with them, which narrows the chemical potentials' range or fixes them.", "With the Fermi level at the valence-band top, the formation energy is 2.32 eV at a charge of +1. By these runs that charge is never stable, and in a larger cell the defect may not keep it.", "Another form of this crystal is 3 meV per atom lower, so this one may be unstable to a distortion that this supercell can't hold.", "The remaining notes are on the crystal's structure and ground state.", "At its size, the gap in r²SCAN+rVV10 is typically 20 to 40% too narrow, by our tests, and can be under half the real one."]}, "run_times": {"this_property": ["Our DFT code, r²SCAN single point, 2 runs (4 atoms): 4 s (96 k-points) and 6 s (392 k-points) on 4 vCPUs (AMD EPYC).", "Our DFT code, r²SCAN single point with band energies, 3 runs (4 atoms): from 6 s (216 k-points, bands at 3 k-points) to 10 s (216 k-points, bands at 123 k-points) on 4 vCPUs (AMD EPYC), summing to 22 s.", "Our DFT code, HSE06 single point (4 atoms, 245 k-points): 21 s on 16 vCPUs (AMD EPYC).", "Our DFT code, r²SCAN DFPT Γ-point phonons, permittivity and Born charges with their ground state (4 atoms, 392 k-points, further k-points of its own for the field's response): 32 s on 16 vCPUs (AMD EPYC).", "pydefect, finite-size charge corrections, 7 runs: 2 s each on 4 vCPUs (AMD EPYC), summing to 14 s.", "Its runs, timed or not, include those on the perfect crystal, and any on an element, but not those behind its hull of competing phases."]}}